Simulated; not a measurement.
{"formula": "AgZn2GaO4", "space_group": "I-42m", "property": "point defect", "of": {"defect": "Zn on Ag's site"}, "method": {"name": "HSE06 supercell at one k-point, with the atoms held where r²SCAN left them after a search in PBEsol, and corrected for its size", "program": "VASP 6.6.1, with our DFT code for the band gap and the permittivities, and pydefect 0.10.1 for the correction"}, "notes": ["Charges from +1 to −1 were calculated, in a supercell of 64 atoms whose images lie 9.7 Å apart. There, at one mean-value k-point, away from Γ, VASP relaxed eight defect structures with PBEsol, and then, with r²SCAN, the best at each charge that the defect held. A relaxation stops, often at its first step in the second functional, once it is predicted to gain under 4 meV more in the first or 8 meV in the second, and that gain is counted. One that runs out of steps may have up to 50 meV left. The size correction (after Kumagai and Oba) uses a static permittivity of 9.4 to 10.9 by axis.", "Only the nearest neighbours are listed, so longer bonds may be left out.", "A shallow level's depth isn't the hybrid's own, since the model takes its mass and permittivity from the study in r²SCAN.", "The remaining notes are on the crystal's structure and ground state.", "r²SCAN puts Cu's and Ag's filled d levels too high, so such a compound's gap is typically 0.8 to 1.5 eV too narrow, and can close."], "caution": "Some of these results are doubtful; see the notes after them.", "structure": {"cell": {"a": 4.84, "c": 8.588}, "sites": [["Ag", "2a", 0, 0, 0], ["Zn", "4d", 0, 0.5, 0.25], ["Ga", "2b", 0, 0, 0.5], ["O", "8i", 0.2091, 0.2091, 0.3637]], "relaxed_in": "r²SCAN", "starting_structure": "a calculated one from the Alexandria database"}, "values": {"host_band_gap_eV": 1.65, "stable_charges": [1, 0], "further_charges_may_be_stable": true, "transition_levels": [{"charges": "+1/0", "above_valence_band_eV": 1.62, "below_conduction_band_eV": 0.03, "kind": "shallow donor"}]}, "ground_state": {"method": "r²SCAN", "program": "our DFT code", "energy_above_hull_meV_per_atom": 79, "magnetic_order": "none"}, "notes_on_the_results": {"notes": ["VASP then ran HSE06 on two of the defect's structures and on the perfect cell, with the atoms held. Those are the states that were stable in r²SCAN or might become so, and the hybrid hasn't tested any other charge. The valence-band top is the perfect cell's highest level, moved by r²SCAN's step from its k-point to the true top, and the gap of 1.6 eV is HSE06's by our DFT code.", "As the Fermi level rises through the gap, the defect's charge goes from +1 to 0. (+1/0) is shallow: no deeper state of its electron was found, and a hydrogen-like model with a calculated band mass of 0.19 free-electron masses binds it by roughly 0.027 eV. No negative state was found to be stable in the gap.", "Counting from the valence-band top, the study from r²SCAN's energies, in the same gap, has (+1/0) shallow, about 0.027 eV from the conduction-band bottom by a hydrogen-like model.", "At a charge of +1, it has 4 O at 2.02 Å, where Ag had 4 O at 2.31 Å.", "In HSE06 some of the charge is in a band at a charge of 0, so that state is left out.", "At a charge of −1 the extra electrons spread widely from each of the search's usual starting structures that settled in PBEsol, whose conduction band lies too low. So three distorted starting structures were relaxed again at a k-point where that band lies 1.03 eV higher. None gave a settled structure with those electrons localised in the gap. A DX centre isn't ruled out.", "These further numbers aren't settled. A state at a charge of 0 isn't counted, since some of the charge is in a band. If it is counted, then by HSE06's own states, at +1 and 0, (+1/0) lies 0.56 eV inside the conduction band. The energy of so spread an electron depends on the cell. At its one k-point, the perfect crystal's lowest empty level lies 0.93 eV above the conduction-band bottom, and the electron gains up to 0.16 eV by exchange with itself."], "on_the_method": {"known_error": "This sort of defect wasn't checked systematically, but donors' levels deeper than 0.1 eV were 0.3 eV from measured ones on average, and anion vacancies' 0.5 eV."}}, "run_times": {"this_property": ["Our DFT code, r²SCAN single point (8 atoms, 5×5×5 k-mesh): 4 s on 4 vCPUs (AMD EPYC 9R45).", "Our DFT code, HSE06 single point (8 atoms, 6×6×6 k-mesh): 22 s on 16 vCPUs (AMD EPYC).", "Our DFT code, r²SCAN single point with band energies (8 atoms, 6×6×6 k-mesh, bands at 4 k-points): 7 s on 4 vCPUs (AMD EPYC).", "Our DFT code, r²SCAN DFPT Γ-point phonons, permittivity and Born charges with their ground state (8 atoms, 432 k-points, 12×12×12 k-mesh for the density and further k-points of its own for the field's response): 2.1 min on 16 vCPUs (AMD EPYC).", "pydefect, finite-size charge corrections, 8 runs: 2 to 3 s each on 4 vCPUs (Intel Xeon), summing to 20 s.", "Its runs, timed or not, include those on the perfect crystal, and the semilocal search for the defect's structures."]}}